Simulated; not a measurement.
{"material": "amorphous SiO₂/largely crystalline HfO₂ with an oxide layer of 75% Ti and 25% Y", "family": "dipole layers between amorphous silica and largely crystalline hafnia", "design": {"dopant": "Ti", "codopant": "Y", "share": 25}, "added_cations_1e14_per_cm2": {"Ti": 5.44, "Y": 1.81}, "method": "Learned potentials made this structure. NEP89 quenched the two films, and PET-MAD relaxed them, and then, with every mass set to 25 u, melted the middle of the stack at 5000 K, held it at 3200 K for 4.5 ps, cooled it to 1400 K in 9 ps and then to 100 K, and relaxed it. r²SCAN at 500 eV (PAW, Γ point, dipole correction) then relaxed it for up to 12 steps, towards 0.12 eV/Å. Atoms tagged 0 stayed where the potentials put them, and those tagged 2 moved as one body. The undoped stacks' and crystalline oxides' values were calculated beforehand in the DFT code, with the same PAW files. A threshold shift is the vacuum step of a blank, which is the same stack with a layer of HfO₂, less this stack's.", "check_against_measurements": "This method missed its check: for six elements, differences between mean shifts were 0.32 V off, where 0.25 was allowed and predicting no change gives 0.44. That supports a large change's direction, and not its size. The other quantities are unchecked. Measured with Ti alone, in other stacks: about +0.25 V for 1 nm of its oxide (Maeng et al., Applied Physics Letters 96, 082905, 2010). Measured with Y alone, in other stacks: −0.14 V for 0.1 nm of its oxide, and −0.22 V for 0.7 nm (Zheng et al., IEEE Transactions on Electron Devices, 2022).", "limits": "There is no silicon channel, gate metal or fixed charge, and the layer was put at the interface by hand. The potentials have no explicit long-range electrostatics. PET-MAD's energies favour large dipoles more than r²SCAN's do, so it probably exaggerates differences between layers. The slab's free faces can set its gap. The melt's height is fixed by an assumed volume for each oxide, which the added thickness mostly repeats.", "note": "This is one small glass. Its step scatters from glass to glass by 0.6 to 1.2 V, depending on the layer, so only the mean of many is a prediction. A state's shares are as the DFT code divides it among the atoms, and another division would give other shares.", "zero_of_the_shifts": "The blank only adds HfO₂ to HfO₂, which should shift nothing, yet its vacuum step lies 0.26 ± 0.05 V from that of the stack with no layer, for an unknown cause. So the zero of these shifts is unsure by about that much, and those from the blank were mostly more negative than the measured ones. This layer's mean shift is negative from the blank and positive from the stack with no layer, so the calculation doesn't show which way it moves a threshold.", "threshold_shift_of_all_cells_V": {"mean": -0.105, "standard_error": 0.063, "cells": 127, "mean_from_the_stack_with_no_layer": 0.158}, "r2SCAN": {"vacuum_step_hafnia_less_silica_eV": -2.154, "slab_gap_eV": 3.193, "highest_filled_state_shares": {"O": 0.95, "Si": 0.01, "Hf": 0.04, "Ti": 0.0, "Y": 0.01}, "lowest_empty_state_shares": {"O": 0.22, "Si": 0.0, "Hf": 0.07, "Ti": 0.72, "Y": 0.0}, "threshold_shift_V": 0.464, "largest_force_left_eV_per_angstrom": 0.075, "dopants": {"Ti": {"effective_coordination_number": 4.22, "oxygen_bond_angstrom": 1.858, "share_of_its_oxygens_on_Si": 0.35, "share_of_its_oxygens_on_Hf": 0.43}, "Y": {"effective_coordination_number": 5.18, "oxygen_bond_angstrom": 2.274, "share_of_its_oxygens_on_Si": 0.2, "share_of_its_oxygens_on_Hf": 0.7}}, "Si_O_Si_bridges": 42, "oxygens_on_one_Si": 12, "O_O_bonds": 0}, "structure_from_the_learned_potentials": {"cell_angstrom": [10.5, 10.5, 29.0], "elements": "O O O O O O O O O Si O O Si Si O Si Si Si O O O O O O O Si O O O O O Si O O O O O O O O O O Si Si Si O Si O O O Si O O O Si Si O O Si Si Si O Si O Si Si O O Si O Si Si O Hf O O O O O O O Hf Hf O O O Hf Hf O Hf O O O Hf Hf O Hf O O O Hf O O O O O O Hf O O O O Hf O O Hf O Hf Hf O O O O Hf O Hf O O O O O Hf O Hf Hf O Hf Hf O Hf O Hf O O O Ti Ti O Y O O O O O O Ti O Ti Y O Ti O O Ti O O O", "tags": "10010001001010111010110111011000110111100011001000000010111011111011000022212112122111212112221111111212121121222111112212211211122222122122212211111111111111111111111", "positions_angstrom": [[2.032, 8.083, 11.642], [7.977, 2.748, 6.835], [0.426, 9.484, 7.417], [3.878, 2.025, 12.8], [2.584, 2.646, 5.707], [4.185, 0.449, 6.168], [9.515, 9.741, 5.23], [1.62, 5.547, 9.858], [2.039, 4.202, 7.734], [7.746, 1.691, 8.03], [1.909, 0.298, 14.682], [6.371, 1.012, 7.573], [2.024, 1.415, 9.484], [0.568, 9.525, 5.791], [6.192, 6.313, 13.568], [5.465, 5.657, 9.513], [2.335, 4.737, 13.394], [9.56, 9.828, 8.205], [6.802, 9.697, 10.055], [1.297, 8.131, 5.293], [8.528, 6.148, 10.065], [3.497, 1.255, 10.188], [8.597, 4.931, 5.593], [0.095, 9.623, 12.417], [7.435, 1.925, 9.601], [1.186, 4.178, 10.646], [0.085, 3.268, 6.205], [6.52, 3.561, 14.231], [6.066, 7.17, 9.402], [8.351, 9.051, 7.449], [9.152, 0.88, 8.035], [5.559, 10.349, 6.826], [2.085, 4.056, 11.956], [1.549, 6.154, 13.512], [2.138, 6.81, 7.469], [0.92, 0.513, 10.288], [9.682, 9.312, 9.735], [5.889, 1.062, 11.494], [3.919, 5.076, 13.446], [9.245, 4.48, 8.177], [2.243, 1.184, 7.86], [7.773, 6.522, 7.544], [9.11, 5.478, 11.402], [3.525, 8.617, 11.702], [9.147, 3.828, 6.669], [1.614, 5.299, 5.41], [4.922, 6.033, 12.619], [8.038, 7.598, 5.208], [1.598, 0.23, 5.458], [6.657, 4.666, 8.804], [1.607, 3.85, 6.215], [4.051, 5.562, 8.727], [10.165, 6.702, 6.573], [6.602, 9.758, 5.686], [7.218, 0.681, 10.649], [1.216, 6.734, 6.134], [1.441, 2.887, 9.749], [5.805, 4.91, 16.249], [5.636, 8.723, 9.463], [2.69, 1.112, 6.29], [5.734, 3.374, 15.642], [9.654, 0.575, 18.327], [10.12, 10.271, 10.998], [4.233, 8.695, 10.268], [4.262, 1.038, 11.61], [8.066, 5.465, 8.725], [5.174, 5.447, 11.116], [8.696, 0.55, 11.337], [8.619, 6.443, 6.172], [5.19, 9.317, 8.058], [2.451, 5.576, 8.482], [8.099, 9.102, 5.837], [5.578, 3.914, 21.975], [4.108, 7.414, 23.362], [2.812, 2.167, 23.737], [5.14, 10.201, 14.69], [5.255, 9.164, 23.788], [6.968, 5.674, 20.176], [6.618, 2.283, 16.528], [8.108, 3.915, 21.785], [4.19, 5.927, 19.298], [6.694, 5.664, 22.266], [1.444, 2.167, 22.262], [9.511, 0.825, 14.419], [6.846, 7.323, 18.214], [10.348, 9.627, 16.352], [1.445, 9.166, 22.26], [0.533, 5.829, 18.272], [0.006, 2.164, 23.789], [3.136, 0.405, 19.627], [1.592, 3.966, 18.219], [2.813, 9.169, 23.735], [2.812, 5.67, 23.736], [4.108, 0.414, 23.365], [5.762, 2.089, 18.486], [9.581, 7.516, 17.796], [3.113, 3.896, 19.624], [4.557, 0.464, 18.091], [1.754, 2.174, 20.113], [9.232, 4.176, 14.432], [5.671, 9.172, 18.213], [2.858, 7.416, 21.778], [1.705, 9.222, 20.116], [5.253, 5.663, 23.788], [4.23, 8.998, 19.622], [8.062, 5.667, 23.742], [7.021, 2.03, 20.129], [3.756, 1.031, 14.509], [0.328, 3.916, 21.976], [6.958, 9.142, 20.103], [0.329, 7.416, 21.975], [0.006, 9.166, 23.788], [9.359, 7.415, 23.368], [9.427, 5.565, 19.506], [8.1, 6.582, 15.206], [5.858, 5.464, 18.172], [7.202, 3.929, 18.394], [0.383, 9.282, 18.294], [4.107, 3.913, 23.366], [8.108, 0.416, 21.783], [9.483, 9.06, 19.802], [8.064, 2.168, 23.743], [8.11, 7.414, 21.784], [0.539, 2.145, 18.401], [1.732, 5.695, 20.121], [6.695, 2.166, 22.268], [1.656, 7.529, 18.146], [7.072, 0.261, 18.1], [10.205, 2.54, 16.595], [2.858, 0.416, 21.779], [5.58, 0.416, 21.976], [9.361, 0.414, 23.366], [0.329, 0.416, 21.972], [1.443, 5.667, 22.262], [2.939, 7.446, 19.72], [5.255, 2.165, 23.792], [6.696, 9.165, 22.265], [8.251, 0.267, 19.739], [5.582, 7.415, 21.975], [9.358, 3.915, 23.369], [8.064, 9.168, 23.741], [8.261, 7.361, 19.612], [2.855, 3.916, 21.781], [0.005, 5.666, 23.79], [9.801, 6.758, 12.083], [0.14, 3.922, 15.431], [7.599, 5.005, 14.043], [10.385, 8.14, 14.443], [5.928, 8.22, 14.908], [9.56, 2.79, 19.601], [1.752, 3.762, 14.543], [10.139, 4.29, 11.065], [4.917, 8.134, 16.767], [1.721, 0.446, 18.156], [4.379, 7.601, 12.662], [0.258, 10.128, 14.444], [4.23, 2.118, 19.978], [8.289, 4.035, 19.829], [8.45, 0.86, 16.269], [4.301, 2.637, 15.551], [9.123, 7.875, 15.882], [0.162, 5.451, 16.397], [7.912, 4.882, 12.265], [0.663, 7.58, 12.814], [7.788, 9.136, 15.822], [3.703, 10.124, 12.283], [4.6, 3.753, 18.235]]}, "structure_after_r2SCAN": {"cell_angstrom": [10.5, 10.5, 29.0], "elements": "O O O O O O O O O Si O O Si Si O Si Si Si O O O O O O O Si O O O O O Si O O O O O O O O O O Si Si Si O Si O O O Si O O O Si Si O O Si Si Si O Si O Si Si O O Si O Si Si O Hf O O O O O O O Hf Hf O O O Hf Hf O Hf O O O Hf Hf O Hf O O O Hf O O O O O O Hf O O O O Hf O O Hf O Hf Hf O O O O Hf O Hf O O O O O Hf O Hf Hf O Hf Hf O Hf O Hf O O O Ti Ti O Y O O O O O O Ti O Ti Y O Ti O O Ti O O O", "tags": "10010001001010111010110111011000110111100011001000000010111011111011000022212112122111212112221111111212121121222111112212211211122222122122212211111111111111111111111", "positions_angstrom": [[2.175, 8.096, 11.75], [7.977, 2.748, 6.835], [0.426, 9.484, 7.417], [3.99, 2.106, 12.774], [2.584, 2.646, 5.707], [4.185, 0.449, 6.168], [9.515, 9.741, 5.23], [1.646, 5.57, 9.871], [2.039, 4.202, 7.734], [7.746, 1.691, 8.03], [2.01, 0.368, 14.705], [6.371, 1.012, 7.573], [2.087, 1.423, 9.49], [0.568, 9.525, 5.791], [6.319, 6.337, 13.657], [5.472, 5.674, 9.515], [2.427, 4.83, 13.463], [9.56, 9.828, 8.205], [6.893, 9.697, 10.005], [1.297, 8.131, 5.293], [8.527, 6.12, 10.089], [3.566, 1.224, 10.18], [8.597, 4.931, 5.593], [0.172, 9.655, 12.43], [7.456, 1.932, 9.604], [1.26, 4.207, 10.688], [0.085, 3.268, 6.205], [6.733, 3.597, 14.384], [6.075, 7.181, 9.366], [8.351, 9.051, 7.449], [9.152, 0.88, 8.035], [5.559, 10.349, 6.826], [2.117, 4.172, 12.031], [1.619, 6.228, 13.653], [2.138, 6.81, 7.469], [0.96, 0.548, 10.292], [9.734, 9.324, 9.74], [5.953, 1.011, 11.502], [4.007, 5.182, 13.483], [9.245, 4.48, 8.177], [2.243, 1.184, 7.86], [7.773, 6.522, 7.544], [9.203, 5.492, 11.401], [3.655, 8.675, 11.784], [9.147, 3.828, 6.669], [1.614, 5.299, 5.41], [5.055, 6.104, 12.673], [8.038, 7.598, 5.208], [1.598, 0.23, 5.458], [6.657, 4.666, 8.804], [1.607, 3.85, 6.215], [4.051, 5.562, 8.727], [10.165, 6.702, 6.573], [6.602, 9.758, 5.686], [7.278, 0.673, 10.637], [1.216, 6.734, 6.134], [1.599, 2.915, 9.822], [5.96, 4.9, 16.42], [5.692, 8.743, 9.452], [2.69, 1.112, 6.29], [5.911, 3.38, 15.769], [9.857, 0.599, 18.518], [10.18, 10.285, 10.999], [4.349, 8.765, 10.347], [4.331, 1.07, 11.607], [8.066, 5.465, 8.725], [5.25, 5.535, 11.15], [8.749, 0.549, 11.343], [8.619, 6.443, 6.172], [5.19, 9.317, 8.058], [2.451, 5.576, 8.482], [8.099, 9.102, 5.837], [5.796, 3.906, 22.144], [4.326, 7.406, 23.532], [3.031, 2.159, 23.907], [5.242, 10.289, 14.694], [5.473, 9.156, 23.957], [7.162, 5.671, 20.343], [6.763, 2.29, 16.686], [8.326, 3.907, 21.954], [4.362, 5.927, 19.459], [6.913, 5.656, 22.435], [1.662, 2.159, 22.432], [9.602, 0.84, 14.517], [6.988, 7.322, 18.378], [10.506, 9.662, 16.465], [1.663, 9.158, 22.43], [0.713, 5.825, 18.418], [0.224, 2.156, 23.958], [3.324, 0.4, 19.783], [1.805, 3.974, 18.381], [3.032, 9.16, 23.904], [3.03, 5.662, 23.906], [4.326, 0.406, 23.534], [5.956, 2.089, 18.66], [9.739, 7.542, 17.909], [3.301, 3.898, 19.793], [4.753, 0.478, 18.274], [1.95, 2.154, 20.269], [9.417, 4.226, 14.557], [5.856, 9.184, 18.327], [3.076, 7.408, 21.947], [1.896, 9.221, 20.282], [5.471, 5.655, 23.957], [4.411, 8.97, 19.729], [8.281, 5.659, 23.911], [7.248, 2.028, 20.292], [3.867, 1.112, 14.49], [0.546, 3.908, 22.145], [7.151, 9.14, 20.272], [0.547, 7.408, 22.144], [0.225, 9.158, 23.957], [9.577, 7.407, 23.537], [9.605, 5.602, 19.644], [8.288, 6.609, 15.305], [6.033, 5.447, 18.334], [7.396, 3.928, 18.553], [0.559, 9.286, 18.414], [4.325, 3.905, 23.535], [8.326, 0.407, 21.953], [9.676, 9.046, 19.94], [8.282, 2.159, 23.912], [8.328, 7.406, 21.953], [0.752, 2.155, 18.525], [1.911, 5.692, 20.29], [6.914, 2.158, 22.437], [1.822, 7.525, 18.304], [7.277, 0.259, 18.251], [10.412, 2.526, 16.713], [3.076, 0.408, 21.948], [5.798, 0.408, 22.145], [9.579, 0.406, 23.536], [0.548, 0.407, 22.141], [1.661, 5.659, 22.431], [3.109, 7.443, 19.883], [5.473, 2.156, 23.962], [6.914, 9.157, 22.434], [8.436, 0.246, 19.9], [5.8, 7.406, 22.144], [9.576, 3.907, 23.539], [8.282, 9.16, 23.91], [8.432, 7.37, 19.752], [3.074, 3.908, 21.951], [0.223, 5.658, 23.96], [9.961, 6.769, 12.029], [0.318, 3.933, 15.546], [7.772, 5.065, 14.149], [10.468, 8.211, 14.492], [6.057, 8.336, 14.935], [9.799, 2.882, 19.697], [1.917, 3.815, 14.619], [10.193, 4.276, 11.046], [5.12, 8.25, 16.826], [1.92, 0.435, 18.298], [4.562, 7.698, 12.738], [0.368, 10.172, 14.486], [4.43, 2.114, 20.157], [8.484, 4.051, 19.99], [8.652, 0.883, 16.427], [4.478, 2.662, 15.588], [9.265, 7.933, 15.994], [0.354, 5.429, 16.558], [8.071, 4.939, 12.377], [0.756, 7.623, 12.858], [7.924, 9.177, 15.939], [3.75, 10.196, 12.349], [4.789, 3.748, 18.417]]}, "run_times": ["melt and quench of 2 cells with the learned potential PET-MAD, 64 runs (167 atoms): 3,027 to 7,310 s each on 4 vCPUs (AMD EPYC, Intel Xeon).", "r²SCAN relaxation, 128 runs (167 atoms): 113 to 884 s each on 16 vCPUs (AMD EPYC, Intel Xeon).", "HSE06 single point, 4 runs (167 atoms): 478 to 940 s each on 16 vCPUs (AMD EPYC, Intel Xeon)."]}